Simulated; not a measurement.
{"formula": "Ca6N3HI2", "space_group": "P-3m1", "property": "spin–orbit splittings at the band edges", "method": {"name": "r²SCAN with spin–orbit coupling", "program": "dft", "known_error": "In our tests on 11 semiconductors with no atom heavier than tellurium, r²SCAN's split-off energies were typically 5% under the measured ones (in Carrier and Wei, arXiv:cond-mat/0403409), while its gaps are usually too narrow, and its spin splittings have had only one test against measurement (Sakano et al., arXiv:1205.3005)."}, "notes": ["The bands, and so the gap, were made self-consistent with spin–orbit coupling, with no atom moved.", "The crystal has an inversion, which with time reversal keeps every level twofold, so no band's spins are split.", "The remaining notes are on the crystal's structure and ground state.", "The gap in r²SCAN is typically 20 to 30% too narrow, by our tests.", "With spin–orbit coupling a gap in r²SCAN is usually too narrow, so it needn't be nearer the real one than the gap without."], "values": {"r²SCAN_gap_without_the_coupling_eV": 2.6, "r²SCAN_gap_with_the_coupling_eV": 2.41, "valence_top_at": "A", "conduction_bottom_at": "L", "valence_spin_splitting_meV": 0, "valence_spin_splitting_coefficient_α_eV_Å": 0, "conduction_spin_splitting_meV": 0, "conduction_spin_splitting_coefficient_α_eV_Å": 0}, "structure": {"cell": {"a": 3.737, "c": 20.302}, "sites": [["Ca", "2c", 0, 0, 0.3014], ["Ca", "2d", "1/3", "2/3", 0.0593], ["Ca", "2d", "1/3", "2/3", 0.5801], ["N", "1a", 0, 0, 0], ["N", "2d", "1/3", "2/3", 0.3607], ["H", "1b", 0, 0, 0.5], ["I", "2d", "1/3", "2/3", 0.8196]], "relaxed_in": "r²SCAN", "starting_structure": "a calculated one, made by putting other elements into a structure from the Materials Project or the Crystallography Open Database and relaxing it with the learned potential PET-OMat"}, "ground_state": {"method": "r²SCAN", "program": "dft", "energy_above_hull_meV_per_atom": 18, "magnetic_order": "none"}, "notes_on_the_results": {"notes": ["Without the coupling, neither edge is a threefold level that lies clear of the other bands, so no split-off energy is given."]}, "run_times": {"this_property": ["r²SCAN+SOC single point with band energies (12 atoms, 36 k-points, with a search for the band edges over many further k-points): 20 s on 16 vCPUs (Intel Xeon)."]}}